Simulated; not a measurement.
{"formula": "Ca4Ta2O9", "space_group": "P2_1/c", "property": "surface energy and band edges", "of": {"face": "(0 0 1)", "terminations": ["half a plane of Ca, with O at 0.75 Å beneath it as cut", "half a plane of Ca, with O at 0.75 Å beneath it as cut"]}, "method": {"name": "r²SCAN on a slab, with HSE06 for the band edges that are marked so", "program": "dft", "known_error": "In our tests on ten faces, ionisation energies were on average 0.4 eV off in HSE06 and 0.8 in r²SCAN, and up to 1.1 and 1.7 too low (MgO), and seven faces' affinities 0.3 and 0.4 eV off on average, and up to 0.9 and 1.2; the surface energy is untested."}, "notes": ["The band edges are the crystal's own, and leave out the face's states in the gap, which either side may hold.", "The cut leaves half of one plane on each side, and a face that ends in a whole plane can have very different values.", "The slab's two sides end in the same planes, but their atoms may lie differently, so its energy and stress are their means, and any pair of numbers has one for each.", "The slab is bare and stoichiometric. A learned potential (PET-OMat) chose its cut and starting positions, from which r²SCAN relaxed it, with its middle held. A reconstruction may have been missed.", "The values leave out spin–orbit coupling.", "The remaining notes are on the crystal's structure and ground state.", "In a wide-gap oxide of Ti, V, Nb, Ta, Mo or W, the gap in r²SCAN is typically 0 to 15% below the measured edge of absorption, by our tests."], "values": {"mean_surface_energy_J_per_m2": 1.27, "ionisation_energy_eV": [4.32, 3.9], "electron_affinity_eV": [-0.19, -0.62], "ionisation_energy_hse06_eV": [5.04, 4.59], "electron_affinity_hse06_eV": [-0.57, -1.02], "empty_surface_states_below_conduction_bottom_eV": 1.35, "mean_tensile_surface_stress_averaged_over_directions_N_per_m": 0.0, "outer_atoms_move_out_from_slab_middle_A": [{"Ca": -0.28}, {"Ca": -0.14}]}, "structure": {"cell": {"a": 9.807, "b": 5.519, "c": 17.045, "beta": 124.04}, "sites": [["Ca", "2a", 0, 0, 0], ["Ca", "2d", 0.5, 0, 0.5], ["Ca", "4e", 0.0463, 0.0195, 0.3951], ["Ca", "4e", 0.2854, 0.5032, 0.7709], ["Ca", "4e", 0.3773, 0.0183, 0.0715], ["Ta", "4e", 0.174, 0.5079, 0.3358], ["Ta", "4e", 0.3322, 0.5105, 0.1642], ["O", "4e", 0.0458, 0.6989, 0.7498], ["O", "4e", 0.1226, 0.6153, 0.4238], ["O", "4e", 0.1719, 0.1701, 0.5533], ["O", "4e", 0.198, 0.7037, 0.6293], ["O", "4e", 0.2236, 0.0923, 0.735], ["O", "4e", 0.2637, 0.2102, 0.4037], ["O", "4e", 0.378, 0.6783, 0.3987], ["O", "4e", 0.4434, 0.6182, 0.1069], ["O", "4e", 0.48, 0.2088, 0.2175]], "relaxed_in": "r²SCAN", "starting_structure": "a calculated one from the Materials Project", "slab": {"atoms": 120, "thickness_A": 28.2, "surface_cell": {"a": 5.52, "b": 9.81, "gamma": 90.0}}}, "ground_state": {"method": "r²SCAN", "program": "dft", "energy_above_hull_meV_per_atom": 0, "magnetic_order": "none"}, "notes_on_the_results": {"notes": ["The cut breaks 22.2 Ca–O (2.26 to 2.85 Å) bonds per nm², besides 3.7 Ca–O (3.14 Å) contacts, for the two new faces together."]}, "run_times": {"this_property": ["The learned potential PET-OMat, first guess at the structure, which DFT may not use (60 atoms): 16 s on 4 vCPUs (AMD EPYC).", "The learned potential PET-OMat, screening and relaxations of candidate slabs, 4 runs: from 2.8 min (at most 128 atoms, 1 face) to 7.9 min (at most 128 atoms, 8 faces) on 16 vCPUs (AMD EPYC), summing to 23 min.", "r²SCAN relaxation in a fixed cell, 8 runs (cell with vacuum): from 8.4 min (120 atoms, 3 k-points, 6 steps) to 36 min (180 atoms, 3 k-points, 8 steps) on 16 vCPUs, summing to 2.4 h.", "r²SCAN single point, 18 runs: from 15 s (60 atoms, 24 k-points) to 11 min (180 atoms, 8 k-points, cell with vacuum) on 16 vCPUs, summing to 71 min.", "r²SCAN single point with band energies, 6 runs: from 13 s (60 atoms, 12 k-points, bands at 1 k-point) to 44 min (180 atoms, 8 k-points, bands at 18 k-points, cell with vacuum) on 16 vCPUs, summing to 2.1 h.", "HSE06 single point with band energies (60 atoms, 8 k-points, bands at 3 k-points): 3.1 min on 32 vCPUs (AMD EPYC).", "HSE06 single point, 3 runs (120 atoms, 3 k-points, cell with vacuum): 14 to 34 min each on 32 vCPUs (AMD EPYC), summing to 81 min.", "HSE06 single point (60 atoms, 6 k-points, cell with vacuum): 31 min on 16 vCPUs (AMD EPYC).", "Together these used 149 vCPU-hours.", "These runs were for 4 cuts of its faces together."]}}